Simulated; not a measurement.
{"formula": "Li5Ca9(BO3)7F2", "space_group": "P1", "property": "relaxed structure and formation energy", "method": {"name": "r²SCAN", "program": "dft", "known_error": "On oxides and halides in our tests, it missed measured formation enthalpies by 0.07 eV per atom and volumes by 1% on average. Its competing phases and elements may have used any of our builds. Put on one zero, their energies agreed within 0.13 meV per atom in nine of ten, but about one magnetic run in fifty ended in another state."}, "notes": ["The hull is built from a list of measured and predicted phases of these elements, in the same method. Most of those were relaxed by a learned potential and then loosely by DFT, which in a few left the potential's cell as it was.", "A label such as Li1 counts that element's sites, in the structure's order.", "Our list of phases has no other structure of this formula, so none was compared.", "The gap in r²SCAN is typically 20 to 30% too narrow, by our tests."], "caution": "Some of these results are doubtful; see the notes after them.", "structure": {"cell": {"a": 3.545, "b": 12.838, "c": 12.892, "alpha": 60.12, "beta": 88.17, "gamma": 87.96}, "sites": [["Li", "1a", 0, 0, 0], ["Li", "1a", 0.0281, 0.4481, 0.8853], ["Li", "1a", 0.0721, 0.6761, 0.4764], ["Li", "1a", 0.5233, 0.1156, 0.5116], ["Li", "1a", 0.9917, 0.5174, 0.161], ["Ca", "1a", 0.0175, 0.8594, 0.7197], ["Ca", "1a", 0.0532, 0.0941, 0.3313], ["Ca", "1a", 0.4678, 0.5204, 0.3678], ["Ca", "1a", 0.497, 0.7972, 0.9961], ["Ca", "1a", 0.4982, 0.2297, 0.8465], ["Ca", "1a", 0.524, 0.3548, 0.1005], ["Ca", "1a", 0.5417, 0.62, 0.6965], ["Ca", "1a", 0.6018, 0.8839, 0.27], ["Ca", "1a", 0.9971, 0.2518, 0.5878], ["B", "1a", 0.0166, 0.6124, 0.9268], ["B", "1a", 0.0234, 0.7279, 0.2137], ["B", "1a", 0.0411, 0.1377, 0.0949], ["B", "1a", 0.5003, 0.0283, 0.8014], ["B", "1a", 0.5097, 0.3177, 0.3359], ["B", "1a", 0.5574, 0.8501, 0.5031], ["B", "1a", 1.0077, 0.4484, 0.6232], ["O", "1a", 0.0121, 0.4942, 0.0187], ["O", "1a", 0.0123, 0.7074, 0.9477], ["O", "1a", -0.0027, 0.3314, 0.7157], ["O", "1a", 0.0252, 0.6331, 0.8106], ["O", "1a", 0.041, 0.2295, 0.1221], ["O", "1a", 0.0634, 0.5414, 0.6439], ["O", "1a", 0.0928, 0.0208, 0.1887], ["O", "1a", 0.1577, 0.7377, 0.3075], ["O", "1a", 0.4979, 0.011, 0.9162], ["O", "1a", 0.4913, 0.4306, 0.2372], ["O", "1a", 0.5006, 0.9281, 0.7877], ["O", "1a", 0.5027, 0.1428, 0.7056], ["O", "1a", 0.5033, 0.3031, 0.4497], ["O", "1a", 0.5296, 0.8312, 0.6178], ["O", "1a", 0.5344, 0.2175, 0.3231], ["O", "1a", 0.5649, 0.963, 0.4043], ["O", "1a", 0.5781, 0.7524, 0.4851], ["O", "1a", 0.9543, 0.8293, 0.1056], ["O", "1a", 0.9597, 0.6161, 0.2296], ["O", "1a", 0.9655, 0.47, 0.5069], ["O", "1a", 0.9878, 0.1605, 0.9812], ["F", "1a", 0.0246, 0.0719, 0.5425], ["F", "1a", 0.5305, 0.4078, 0.8845]], "relaxed_in": "r²SCAN", "before_relaxation": {"source": "a measured one from the Crystallography Open Database", "space_group": "P1", "cell": {"a": 3.563, "b": 12.872, "c": 12.876, "alpha": 60.1, "beta": 88.41, "gamma": 88.42}, "sites": [["Li", "1a", 0, 0, 0], ["Li", "1a", 0.01, 0.4215, 0.8612], ["Li", "1a", 0.054, 0.6759, 0.4741], ["Li", "1a", 0.522, 0.0852, 0.5235], ["Li", "1a", 0.984, 0.5218, 0.1513], ["Ca", "1a", 0.009, 0.854, 0.7202], ["Ca", "1a", 0.0378, 0.1, 0.326], ["Ca", "1a", 0.4672, 0.5212, 0.3626], ["Ca", "1a", 0.4891, 0.7938, 0.9948], ["Ca", "1a", 0.4995, 0.2249, 0.8376], ["Ca", "1a", 0.5125, 0.3602, 0.09], ["Ca", "1a", 0.5271, 0.6191, 0.6965], ["Ca", "1a", 0.5841, 0.8872, 0.2649], ["Ca", "1a", 0.9946, 0.2496, 0.5775], ["B", "1a", 0.0062, 0.6114, 0.9221], ["B", "1a", 0.0119, 0.731, 0.209], ["B", "1a", 0.0291, 0.1422, 0.0867], ["B", "1a", 0.4923, 0.0255, 0.7964], ["B", "1a", 0.4998, 0.3205, 0.3293], ["B", "1a", 0.5446, 0.8521, 0.4993], ["B", "1a", 0.9999, 0.4481, 0.6188], ["O", "1a", 0.0011, 0.4951, 0.0139], ["O", "1a", 0.0014, 0.7051, 0.9468], ["O", "1a", 0.0019, 0.3309, 0.7094], ["O", "1a", 0.0146, 0.6383, 0.8046], ["O", "1a", 0.0255, 0.2324, 0.1139], ["O", "1a", 0.0455, 0.5398, 0.6429], ["O", "1a", 0.0766, 0.024, 0.1784], ["O", "1a", 0.1383, 0.7416, 0.3034], ["O", "1a", 0.4857, 0.0102, 0.9108], ["O", "1a", 0.4873, 0.4338, 0.2307], ["O", "1a", 0.495, 0.9272, 0.7829], ["O", "1a", 0.4995, 0.1403, 0.6997], ["O", "1a", 0.4994, 0.3085, 0.4417], ["O", "1a", 0.5166, 0.8361, 0.6134], ["O", "1a", 0.5235, 0.2222, 0.3143], ["O", "1a", 0.5449, 0.9659, 0.3997], ["O", "1a", 0.5692, 0.7547, 0.4835], ["O", "1a", 0.9414, 0.8305, 0.1027], ["O", "1a", 0.9577, 0.6197, 0.2237], ["O", "1a", 0.9636, 0.4732, 0.5012], ["O", "1a", 0.9913, 0.1659, 0.9705], ["F", "1a", 0.0141, 0.0681, 0.5414], ["F", "1a", 0.5137, 0.4024, 0.8752]]}}, "values": {"formation_energy_eV_per_atom": -3.032, "energy_above_hull_meV_per_atom": 5, "cohesive_energy_eV_per_atom": 6.02, "band_gap_eV": 4.9, "gap_is_direct": true, "least_direct_gap_eV": 4.9, "density_g_per_cm3": 2.76, "volume_Å3_per_atom": 11.55, "magnetic_order": "none", "dimensions_of_bonding": 3, "is_polar": true, "nearest_neighbours_Å": {"B–O": 1.36, "Li–F": 1.84, "Li–O": 1.87, "Ca–O": 2.29}, "neighbours": {"Li1, Li3 and Li5": "5 O (4 at 1.87 to 2.11 and 1 at 2.51 to 2.61 Å)", "Li2 and Li4": "2 F at 1.84 to 1.86 Å (147 to 148° apart) and 2 O at 2.07 to 2.12 Å [LiF₂O₂, with angles of 68 to 148°; 1 more O at 2.69 to 2.72 Å]", "Ca1 and Ca5": "6 O at 2.32 to 2.60 Å and 1 F at 2.54 to 2.57 Å", "Ca2, Ca7 and Ca9": "6 O at 2.29 to 2.45 Å and 1 F at 2.59 to 2.65 Å", "Ca3 and Ca8": "7 O at 2.34 to 2.79 Å", "Ca4": "6 O at 2.35 to 2.49 Å [distorted CaO₆ trigonal prism; 1 more O at 3.20 Å]", "Ca6": "6 O at 2.31 to 2.51 Å and 1 F at 2.52 Å", "B1, B2, B3, B4, B5, B6 and B7": "3 O at 1.36 to 1.39 Å", "O1, O9, O10 and O17": "1 B at 1.37 to 1.38 Å, 2 Li at 2.00 to 2.11 Å and 2 Ca at 2.35 to 2.49 Å", "O2, O7 and O20": "1 B at 1.37 to 1.39 Å, 3 Ca at 2.34 to 2.60 Å and 1 Li at 2.51 to 2.61 Å", "O3, O5, O11, O12, O14 and O16": "1 B at 1.37 to 1.39 Å and 3 Ca at 2.29 to 2.56 Å", "O4, O8, O13 and O15": "1 B at 1.38 Å, 1 Li at 1.93 to 2.12 Å and 3 Ca at 2.33 to 2.70 Å", "O6, O19 and O21": "1 B at 1.36 to 1.37 Å, 1 Li at 1.87 to 1.98 Å and 2 Ca at 2.29 to 2.41 Å", "O18": "1 B at 1.37 Å, 1 Li at 1.93 Å and 3 Ca (1 at 2.36, 1 at 2.49 and 1 at 2.79 Å)", "F1 and F2": "2 Li at 1.84 to 1.86 Å (147 to 148° apart) and 3 Ca at 2.52 to 2.65 Å"}, "shortest_distances_of_other_pairs_Å": {"Li–B": 2.42, "Ca–B": 2.76, "Li–Ca": 2.9, "Li–Li": 3.55, "Ca–Ca": 3.55}, "lowest_mixture_of_other_formulas": [{"formula": "Ca3(BO3)2", "space_group": "R-3c", "share_of_atoms": 0.5, "formation_energy_eV_per_atom": -3.146, "structure_is_from": "the Materials Project"}, {"formula": "LiCaBO3", "space_group": "Pbca", "share_of_atoms": 0.409, "formation_energy_eV_per_atom": -2.873, "structure_is_from": "the Materials Project"}, {"formula": "LiF", "space_group": "Fm-3m", "share_of_atoms": 0.091, "formation_energy_eV_per_atom": -3.171, "structure_is_from": "the Materials Project"}], "energy_above_that_mixture_meV_per_atom": 5}, "measured": ["Measured at an unlisted temperature: a = 3.563 Å, b = 12.872 Å, c = 12.876 Å, α = 60.10°, β = 88.41° and γ = 88.42° (Yu et al., Inorganic Chemistry, 2013; COD 4334712). The relaxed volume is 0.7% smaller. In the measured cell, the relaxed fractional coordinates put the farthest atom 0.51 Å from its measured place. One Li atom's 2 nearest F in the measured crystal lie at a mean of 1.80 Å, and in the relaxed one the same atoms lie at a mean of 1.85 Å. Either the calculation or the measurement may be at fault, since published coordinates are often much less sure than the cell.", "Measured: volume 11.63 Å³/atom (296 K, diffraction)."], "notes_on_the_results": {"notes": ["DFT reaches this structure both by itself and after a learned potential has taken the relaxation's first steps. No distortion of lower symmetry was looked for, except any that an order of spins or orbitals brings, so the crystal may be unstable against one.", "The crystal's relaxation moved far from the starting structure.", "Through its 2 to 5 O and 0 to 2 F, each Li shares edges with 4 to 5 Ca and 1 B, and corners with 2 to 3 Li (Li–O/F–Li 118 to 173°), 2 to 4 Ca and 0 to 3 B. Through its 6 to 7 O and 0 to 1 F, each Ca shares edges with 0 to 4 Li, 4 to 6 Ca and 1 to 2 B, and corners with 0 to 4 Li, 2 to 5 Ca and 3 to 4 B. Through its 3 O, each B shares edges with 0 to 2 Li and 1 to 2 Ca, and corners with 0 to 3 Li and 4 to 6 Ca.", "The formation energy is relative to bcc Li, fcc Ca, α-rhombohedral B, O₂ molecules and F₂ molecules.", "No moments survive from a start with parallel spins.", "The band gap is direct, at Γ."]}, "run_times": {"relaxation_and_ground_state": ["The learned potential PET-MAD, first guess at the structure, which DFT may not use (44 atoms): 24 s on 4 vCPUs (AMD EPYC).", "r²SCAN single point, 3 runs (44 atoms): from 27 s (24 k-points, spin-polarised) to 52 s (99 k-points) on 16 vCPUs (AMD EPYC), summing to 1.8 min.", "r²SCAN relaxation, 2 runs (44 atoms): 31 s (24 k-points, 6 steps) and 44 s (16 k-points, 7 steps) on 16 vCPUs.", "r²SCAN single point with band energies, 2 runs (44 atoms, 24 k-points): 22 s (bands at 7 k-points) and 71 s (bands at 103 k-points) on 16 vCPUs (AMD EPYC).", "Together these used 75 vCPU-minutes."]}}